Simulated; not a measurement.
{"series": "The ions of MO2(NMe2), in the gas", "what_changes": "the central atom, M", "about": "These values are gathered from the members' own records, and the series may have further members that aren't given here. A pair of members is compared in the methods that have both. The methods disagree on it if two put it in opposite orders, each by more than any stated margin, and it's otherwise too close to tell if one is within that margin. Signs are counted likewise. A percentage is null where the mean size is within the margin. Agreement between methods doesn't show that they're right.", "quantities": [{"quantity": "the vertical ionisation energy, in eV", "methods_and_checks": ["Single points in PySCF, in a triple-zeta basis with diffuse functions (quadruple zeta for CCSD(T)), on ωB97X-D3(BJ) structures, with a shared spin–orbit shift and, unless the value is vertical, zero-point energy. A member may never have been made. The check that follows covers only the members that are marked as within it. On 24 measured vertical ionisation energies of transition metals' compounds (d⁰ and d¹⁰ halides and oxides, metallocenes and two carbonyls), ωB97M-V is off by a mean of 0.22 eV (2.3%), which passes the limit of 5% that was set beforehand, as do its trends."], "members": [{"member": "MoO2(NMe2)", "ωB97M-V": 8.38, "PBE0-D3(BJ)": 8.31, "r²SCAN-D4": 8.16, "B2GP-PLYP-D3(BJ)": 7.96, "CCSD(T)": 8.18}, {"member": "WO2(NMe2)", "ωB97M-V": 8.8, "PBE0-D3(BJ)": 8.73, "r²SCAN-D4": 8.67, "B2GP-PLYP-D3(BJ)": 8.49, "CCSD(T)": 8.59}, {"member": "ReO2(NMe2)", "note": "In the reference determinant of B2GP-PLYP-D3(BJ), ReO2(NMe2)⁺ at the neutral's structure is a mixture of spins (⟨S²⟩ is 1.00, against 0.75 for a pure doublet), which makes B2GP-PLYP-D3(BJ) less sure.", "ωB97M-V": 8.55, "PBE0-D3(BJ)": 8.32, "r²SCAN-D4": 8.16, "B2GP-PLYP-D3(BJ)": 8.46, "CCSD(T)": 8.38}], "agreement": {"margin": 0.05, "all methods": {"on_each_member's_sign": {"agree": 3, "disagree": 0}, "on_each_pair's_order": {"agree": 1, "disagree": 0, "too_close_to_tell": 2}}, "PBE0-D3(BJ) against ωB97M-V": {"on_each_member's_sign": {"agree": 3, "disagree": 0}, "on_each_pair's_order": {"agree": 2, "disagree": 0, "too_close_to_tell": 1}, "mean_difference": -0.123, "mean_absolute_difference_as_percent_of_the_mean_size": 1.4, "mean_absolute_difference_in_changes_between_members_as_percent_of_their_mean_size": 38.1}, "r²SCAN-D4 against ωB97M-V": {"on_each_member's_sign": {"agree": 3, "disagree": 0}, "on_each_pair's_order": {"agree": 2, "disagree": 0, "too_close_to_tell": 1}, "mean_difference": -0.247, "mean_absolute_difference_as_percent_of_the_mean_size": 2.9, "mean_absolute_difference_in_changes_between_members_as_percent_of_their_mean_size": 61.9}, "B2GP-PLYP-D3(BJ) against ωB97M-V": {"on_each_member's_sign": {"agree": 3, "disagree": 0}, "on_each_pair's_order": {"agree": 2, "disagree": 0, "too_close_to_tell": 1}, "mean_difference": -0.273, "mean_absolute_difference_as_percent_of_the_mean_size": 3.2, "mean_absolute_difference_in_changes_between_members_as_percent_of_their_mean_size": 78.6}, "CCSD(T) against ωB97M-V": {"on_each_member's_sign": {"agree": 3, "disagree": 0}, "on_each_pair's_order": {"agree": 3, "disagree": 0}, "mean_difference": -0.193, "mean_absolute_difference_as_percent_of_the_mean_size": 2.3, "mean_absolute_difference_in_changes_between_members_as_percent_of_their_mean_size": 9.5}}}, {"quantity": "the adiabatic ionisation energy, in eV", "methods_and_checks": ["Single points in PySCF, in a triple-zeta basis with diffuse functions (quadruple zeta for CCSD(T)), on ωB97X-D3(BJ) structures, with a shared spin–orbit shift and, unless the value is vertical, zero-point energy. A member may never have been made. Each ion has the lowest form that any start reached. Other isomers weren't searched for, and may lie lower. The check that follows covers only the members that are marked as within it. On 23 measured adiabatic ionisation energies of transition metals' compounds (small oxides, carbonyls, Cp compounds and three monofluorides), ωB97M-V is off by a mean of 0.22 eV (2.9%), which passes the limit of 5% that was set beforehand, as do its trends."], "members": [{"member": "MoO2(NMe2)", "ωB97M-V": 8.09, "PBE0-D3(BJ)": 7.97, "r²SCAN-D4": 7.85, "B2GP-PLYP-D3(BJ)": 7.66, "CCSD(T)": 7.89}, {"member": "WO2(NMe2)", "ωB97M-V": 8.24, "PBE0-D3(BJ)": 8.09, "r²SCAN-D4": 8.02, "B2GP-PLYP-D3(BJ)": 7.86, "CCSD(T)": 8.03}, {"member": "ReO2(NMe2)", "ωB97M-V": 8.46, "PBE0-D3(BJ)": 8.25, "r²SCAN-D4": 8.1, "B2GP-PLYP-D3(BJ)": 8.34, "CCSD(T)": 8.34}], "agreement": {"margin": 0.05, "all methods": {"on_each_member's_sign": {"agree": 3, "disagree": 0}, "on_each_pair's_order": {"agree": 3, "disagree": 0}}, "PBE0-D3(BJ) against ωB97M-V": {"on_each_member's_sign": {"agree": 3, "disagree": 0}, "on_each_pair's_order": {"agree": 3, "disagree": 0}, "mean_difference": -0.16, "mean_absolute_difference_as_percent_of_the_mean_size": 1.9, "mean_absolute_difference_in_changes_between_members_as_percent_of_their_mean_size": 24.3}, "r²SCAN-D4 against ωB97M-V": {"on_each_member's_sign": {"agree": 3, "disagree": 0}, "on_each_pair's_order": {"agree": 3, "disagree": 0}, "mean_difference": -0.273, "mean_absolute_difference_as_percent_of_the_mean_size": 3.3, "mean_absolute_difference_in_changes_between_members_as_percent_of_their_mean_size": 37.8}, "B2GP-PLYP-D3(BJ) against ωB97M-V": {"on_each_member's_sign": {"agree": 3, "disagree": 0}, "on_each_pair's_order": {"agree": 3, "disagree": 0}, "mean_difference": -0.31, "mean_absolute_difference_as_percent_of_the_mean_size": 3.8, "mean_absolute_difference_in_changes_between_members_as_percent_of_their_mean_size": 83.8}, "CCSD(T) against ωB97M-V": {"on_each_member's_sign": {"agree": 3, "disagree": 0}, "on_each_pair's_order": {"agree": 3, "disagree": 0}, "mean_difference": -0.177, "mean_absolute_difference_as_percent_of_the_mean_size": 2.1, "mean_absolute_difference_in_changes_between_members_as_percent_of_their_mean_size": 24.3}}}, {"quantity": "the adiabatic electron affinity, in eV", "methods_and_checks": ["Single points in PySCF, in a triple-zeta basis with diffuse functions (quadruple zeta for CCSD(T)), on ωB97X-D3(BJ) structures, with a shared spin–orbit shift and, unless the value is vertical, zero-point energy. A member may never have been made. Each ion has the lowest form that any start reached. Other isomers weren't searched for, and may lie lower. The check that follows covers only the members that are marked as within it. On 36 measured adiabatic electron affinities of transition metals' compounds (mostly oxides and carbonyls, with only two halides), ωB97M-V is off by a mean of 0.20 eV (9.8%), which passes the limit of 12% that was set beforehand, as do its trends."], "members": [{"member": "MoO2(NMe2)", "ωB97M-V": 1.62, "PBE0-D3(BJ)": 1.4, "r²SCAN-D4": 1.32, "B2GP-PLYP-D3(BJ)": 1.43, "CCSD(T)": 1.58}, {"member": "WO2(NMe2)", "ωB97M-V": 1.8, "PBE0-D3(BJ)": 1.62, "r²SCAN-D4": 1.55, "B2GP-PLYP-D3(BJ)": 1.69, "CCSD(T)": 1.8}, {"member": "ReO2(NMe2)", "ωB97M-V": 1.41, "PBE0-D3(BJ)": 1.31, "r²SCAN-D4": 1.21, "B2GP-PLYP-D3(BJ)": 1.13, "CCSD(T)": 1.26}], "agreement": {"margin": 0.05, "all methods": {"on_each_member's_sign": {"agree": 3, "disagree": 0}, "on_each_pair's_order": {"agree": 3, "disagree": 0}}, "PBE0-D3(BJ) against ωB97M-V": {"on_each_member's_sign": {"agree": 3, "disagree": 0}, "on_each_pair's_order": {"agree": 3, "disagree": 0}, "mean_difference": -0.167, "mean_absolute_difference_as_percent_of_the_mean_size": 10.4, "mean_absolute_difference_in_changes_between_members_as_percent_of_their_mean_size": 30.8}, "r²SCAN-D4 against ωB97M-V": {"on_each_member's_sign": {"agree": 3, "disagree": 0}, "on_each_pair's_order": {"agree": 3, "disagree": 0}, "mean_difference": -0.25, "mean_absolute_difference_as_percent_of_the_mean_size": 15.5, "mean_absolute_difference_in_changes_between_members_as_percent_of_their_mean_size": 25.6}, "B2GP-PLYP-D3(BJ) against ωB97M-V": {"on_each_member's_sign": {"agree": 3, "disagree": 0}, "on_each_pair's_order": {"agree": 3, "disagree": 0}, "mean_difference": -0.193, "mean_absolute_difference_as_percent_of_the_mean_size": 12.0, "mean_absolute_difference_in_changes_between_members_as_percent_of_their_mean_size": 43.6}, "CCSD(T) against ωB97M-V": {"on_each_member's_sign": {"agree": 3, "disagree": 0}, "on_each_pair's_order": {"agree": 3, "disagree": 0}, "mean_difference": -0.0633, "mean_absolute_difference_as_percent_of_the_mean_size": 3.9, "mean_absolute_difference_in_changes_between_members_as_percent_of_their_mean_size": 38.5}}}, {"quantity": "the peak of the total cross section for ionisation by electrons, in Å²", "methods_and_checks": ["The binary-encounter-Bethe (BEB) model, on PySCF's Hartree–Fock orbitals with its threshold moved to DFT's ionisation energy, or on G₀W₀'s levels from ωB97X-D3(BJ). Both have core potentials beyond Ne. On 1 measured peak cross section of a transition metal's compound, BEB on Hartree–Fock's levels is off by 0.30 Å² (2.0%), but that is too few to judge."], "members": [{"member": "MoO2(NMe2)", "BEB on Hartree–Fock's levels": 13.7, "BEB on G₀W₀'s levels": 16.1}, {"member": "WO2(NMe2)", "BEB on Hartree–Fock's levels": 13.5, "BEB on G₀W₀'s levels": 16.0}, {"member": "ReO2(NMe2)", "BEB on Hartree–Fock's levels": 13.9, "BEB on G₀W₀'s levels": 16.2}], "agreement": {"BEB on G₀W₀'s levels against BEB on Hartree–Fock's levels": {"on_each_member's_sign": {"agree": 3, "disagree": 0}, "on_each_pair's_order": {"agree": 3, "disagree": 0}, "mean_difference": 2.4, "mean_absolute_difference_as_percent_of_the_mean_size": 17.5, "mean_absolute_difference_in_changes_between_members_as_percent_of_their_mean_size": 50.0}}}, {"quantity": "the mean static electronic polarisability, in Å³", "methods_and_checks": ["ωB97M-V without its VV10 term, in PySCF, with all electrons in x2c-TZVPPall and diffuse functions. The polarisability is the electronic part alone, from the dipole in small static fields. The check that follows covers only the members that are marked as within it. On 16 measured polarisabilities (of hydrides, halides, three metallocenes and OsO4), ωB97M-V is off by a mean of 0.31 Å³ (3.6%), which passes the limit of 6% that was set beforehand, as do its trends."], "members": [{"member": "MoO2(NMe2)", "ωB97M-V": 12.2}, {"member": "WO2(NMe2)", "ωB97M-V": 12.0}, {"member": "ReO2(NMe2)", "ωB97M-V": 12.0}]}]}